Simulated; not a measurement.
{"formula": "Sr3SbAs", "space_group": "P2_1/c", "property": "refractive index and optical absorption", "method": {"name": "r²SCAN+rVV10 by independent particles, moved to HSE06's gap, without excitons, local fields, phonons or spin–orbit coupling", "program": "dft", "known_error": "In our tests on 54 crystals with direct gaps over 1.2 eV, it missed the refractive index measured below the gap by 3% on average, while Abbe numbers were about a quarter too high, and absorption near the edge was often only half the measured."}, "notes": ["If p, d or f levels of Sb form a band edge, spin–orbit coupling mixes them, which can brighten a weak or forbidden transition, though not one that parity forbids, and can shrink the spread between polarisations.", "The onsets share the error of HSE06's gap. In our tests on 150 semiconductors to which it gave 1 to 4 eV, HSE06 missed the measured gap by 0.3 eV on average, and was up to about 1 eV too narrow in ionic ones.", "The remaining notes are on the crystal's structure and ground state.", "Without spin–orbit coupling, a narrow gap in r²SCAN+rVV10 of a compound of Sb, Te, Hg or Tl can be too wide as well as too narrow."], "values": {"refractive_index_at_long_wavelengths": 2.9, "electronic_permittivity": 8.41, "refractive_index_at_589_nm": 3.87, "refractive_index_at_589_nm_by_polarisation": {"nearly perpendicular to the ab plane": 3.74, "along b": 3.85, "at 7° from a": 4.02}, "birefringence_at_long_wavelengths": 0.047, "birefringence_at_589_nm": 0.276, "abbe_number": null, "onset_of_direct_absorption_at_1_per_μm_eV": 1.39, "onset_above_band_gap_eV": 0.26, "onset_of_direct_absorption_at_10_per_μm_eV": 1.98, "direct_absorption_at_589_nm_per_μm": 18, "efficiency_of_an_ideal_solar_cell_0.5_μm_thick_by_direct_absorption_percent": 27.0}, "structure": {"cell": {"a": 9.286, "b": 8.591, "c": 8.911, "beta": 98.97}, "sites": [["Sr", "4e", 0.0545, 0.0062, 0.2206], ["Sr", "4e", 0.2677, 0.1136, 0.585], ["Sr", "4e", 0.3714, 0.7042, 0.483], ["Sb", "4e", 0.413, 0.0659, 0.2639], ["As", "4e", 0.0581, 0.7177, 0.0123]], "relaxed_in": "r²SCAN+rVV10", "starting_structure": "a calculated one from the Alexandria database"}, "ground_state": {"method": "r²SCAN+rVV10", "program": "dft", "energy_above_hull_meV_per_atom": 34, "magnetic_order": "none"}, "notes_on_the_results": {"notes": ["Every transition is moved up by 0.20 eV, which makes the least direct gap 1.13 eV, as in HSE06. That is also its band gap.", "The transition across r²SCAN+rVV10's least direct gap, at Γ, is weak: its Kane energy 2|p|²/m is 0.72 eV, as a mean over polarisations. The first transition at that point whose mean Kane energy is 1 eV or more lies 0.83 eV higher.", "Some polarisation reaches 1 per μm at 1.19 eV, and at 1.47 eV all of them do, a spread of 0.28 eV. The first polarisation lies along b and the last at 9° from a, 90° apart.", "Up to 8 eV, the mean ε₂, smoothed, has a peak of 9.4 at 2.5 eV.", "Light of 589 nm lies above the direct gap, so the index there is the real part of a complex one, which we haven't tested and which can change fast with the wavelength. The mean index doesn't rise from 656 nm to 486, where it is 3.68 and 3.20, so it has no Abbe number.", "Sunlight (AM1.5G) offers 43.5 mA/cm² above the band gap of 1.13 eV, of which a film 500 nm thick on a mirror, with no reflection at its front, absorbs 35.4. With only the radiative loss of a perfect absorber with that gap, a film's efficiency would be 27.0%.", "The remaining notes are on the crystal's structure and ground state.", "Another structure of this formula, one built by analogy with a form of Ca₃SbAs, in space group Pmmn, lies 28 meV per atom below the crystal."]}, "run_times": {"this_property": ["HSE06 single point with band energies (20 atoms, 3×3×3 k-mesh, bands at 8 k-points): 73 s on 32 vCPUs (AMD EPYC).", "r²SCAN+rVV10 single point with independent-particle optics, 2 runs (20 atoms, 54 k-points): 47 s (1 k-point for the optics, 94 empty bands) and 21 min (180 empty bands) on 16 vCPUs (AMD EPYC).", "Together these used 6.3 vCPU-hours."]}}